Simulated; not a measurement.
{"formula": "ZrSnSe2S2", "space_group": "Pmn2_1", "property": "spin–orbit splittings at the band edges", "method": {"name": "r²SCAN with spin–orbit coupling", "program": "dft", "known_error": "In our tests on 11 semiconductors with no atom heavier than tellurium, r²SCAN's split-off energies were typically 5% under the measured ones (in Carrier and Wei, arXiv:cond-mat/0403409), while its gaps are usually too narrow, and its spin splittings have had only one test against measurement (Sakano et al., arXiv:1205.3005)."}, "notes": ["The bands, and so the gap, were made self-consistent with spin–orbit coupling, with no atom moved.", "Coordinates of k are in the reciprocal axes of the conventional cell."], "caution": "Some of these results are doubtful; see the notes after them.", "values": {"r²SCAN_gap_without_the_coupling_eV": 0.19, "r²SCAN_gap_with_the_coupling_eV": 0.15, "valence_top_at": "near k = (0.03, 0, 0)", "conduction_bottom_at": "near k = (0.47, 0.5, 0)", "valence_spin_splitting_meV": 7, "valence_spin_splitting_coefficient_α_eV_Å": 0.1, "conduction_spin_splitting_meV": 20}, "structure": {"cell": {"a": 3.729, "b": 6.583, "c": 12.206}, "sites": [["Zr", "2a", 0, 0.0879, 0], ["Sn", "2a", 0, 0.4145, 0.4971], ["Se", "2a", 0, 0.4296, 0.1291], ["Se", "2a", 0, 0.7476, 0.8673], ["S", "2a", 0, 0.0742, 0.6146], ["S", "2a", 0, 0.7547, 0.3829]], "relaxed_in": "r²SCAN+rVV10", "starting_structure": "a calculated one from the Open Quantum Materials Database"}, "ground_state": {"method": "r²SCAN+rVV10", "program": "dft", "energy_above_hull_meV_per_atom": 91, "magnetic_order": "none"}, "notes_on_the_results": {"notes": ["r²SCAN's gap with the coupling, 0.15 eV, is well under HSE06's with spin–orbit coupling, 0.50, which can make the spin splittings many times too large.", "Without the coupling, neither edge is a threefold level that lies clear of the other bands, so no split-off energy is given.", "Spins at the valence edge: the band's two branches lie 6.9 meV apart. The edge lies 0.047 Å⁻¹ from Γ, where time reversal makes them meet, and under 1 meV higher than the band there. Near Γ they part by 2αk, with a linear coefficient α of 0.10 eV Å along [1 0 0], 0.08 along [0 1 0], and next to nothing at right angles to both. The spins circle round the point at right angles to k, in Rashba's pattern. Their component along any one axis makes up at most 57% of their squared length, with each direction of k weighted by its splitting squared. Rashba's pattern makes up 99% of the spins' squared length, with the same weights.", "Spins at the conduction edge: the band's two branches lie 20 meV apart. The edge lies 0.047 Å⁻¹ from the zone-boundary point k = (0.5, 0.5, 0), where time reversal makes them meet, and 27 meV lower than the band there. That is more than the splitting, so the edge has been moved by something else, and no linear coefficient describes it.", "The remaining notes are on the crystal's structure and ground state.", "The crystal's relaxation moved far from the starting structure.", "In r²SCAN+rVV10, a gap as narrow as this crystal's is often half the real one, or less."]}, "run_times": {"this_property": ["r²SCAN single point, 2 runs (12 atoms): 11 s (30 k-points) and 26 s (150 k-points) on 4 vCPUs (AMD EPYC).", "r²SCAN single point with band energies (12 atoms, 80 k-points, bands at 98 k-points): 17 s on 16 vCPUs (AMD EPYC).", "r²SCAN single point with band energies, 2 runs (12 atoms, 80 k-points): 14 s (bands at 7 k-points) and 29 s (bands at 9 k-points) on 4 vCPUs (AMD EPYC).", "r²SCAN+SOC single point with band energies (12 atoms, 60 k-points, with a search for the band edges over many further k-points): 67 s on 16 vCPUs (AMD EPYC).", "Together these used 28 vCPU-minutes."]}}